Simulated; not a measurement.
{"formula": "Mn3Zr3S8", "space_group": "R-3m", "property": "relaxed structure and formation energy", "method": {"name": "r²SCAN", "program": "dft", "known_error": "On magnetic metals in our tests, it missed measured formation enthalpies by 0.08 eV per atom and volumes by 2% on average. Its competing phases and elements may have used any of our builds. Put on one zero, their energies agreed within 0.13 meV per atom in nine of ten, but about one magnetic run in fifty ended in another state."}, "notes": ["A learned potential took the relaxation's first steps, and DFT finished it. No distortion of lower symmetry was looked for, except any that an order of spins or orbitals brings, so the crystal may be unstable against one.", "The hull is built from a list of measured and predicted phases of these elements, in the same method. Most of those were relaxed by a learned potential and then loosely by DFT, which in a few left the potential's cell as it was.", "In our tests the cohesive energies of 22 transition metals missed by 0.4 eV per atom on average, and a compound carries its elements' errors in proportion.", "The states at the Fermi level are averaged over about 0.1 eV.", "A label such as Mn1 counts that element's sites, in the structure's order.", "The formation energy is relative to antiferromagnetic δ-Mn (lower in r²SCAN than its usual form), ω-Zr (lower in r²SCAN than its usual form) and orthorhombic S₈.", "Our list of phases has no other structure of this formula, so none was compared.", "Without a U, r²SCAN can turn an insulating sulfide or selenide with moments into a metal, as r²SCAN did GaV₄S₈ in our tests, though most such metals had no gap in HSE06 either.", "r²SCAN can give a metal moments that are too large, or that the real one lacks, and can choose the wrong order."], "values": {"formation_energy_eV_per_atom": -1.502, "energy_above_hull_meV_per_atom": 31, "cohesive_energy_eV_per_atom": 5.1, "band_gap_eV": 0.0, "states_at_fermi_level_per_eV_per_atom": 0.29, "unenhanced_sommerfeld_coefficient_mJ_per_K2_per_mol_of_atoms": 0.68, "density_g_per_cm3": 3.92, "volume_Å3_per_atom": 21.04, "magnetic_order": "ferrimagnetic", "kind_of_order_is_decided_in_this_method": true, "net_moment_μB_per_formula_unit": 3.78, "dimensions_of_bonding": 3, "is_polar": false, "nearest_neighbours_Å": {"Mn–S": 2.37, "Zr–S": 2.59}, "neighbours": {"Mn1": "6 S at 2.57 Å [MnS₆ octahedron, angles 87 to 93°]", "Mn2": "4 S (3 at 2.37 and 1 at 2.40 Å) [MnS₄ tetrahedron]", "Zr": "6 S (4 at 2.59 and 2 at 2.61 Å) [ZrS₆ octahedron, angles 86 to 94°]", "S1": "1 Mn at 2.40 Å and 3 Zr at 2.61 Å", "S2": "2 Mn at 2.37 and 2.57 Å and 2 Zr at 2.59 Å"}, "shortest_distances_of_other_pairs_Å": {"Zr–Zr": 3.71, "Mn–Zr": 3.76}, "lowest_mixture_of_other_formulas": [{"formula": "Zr5S8", "space_group": "R-3m", "share_of_atoms": 0.464, "formation_energy_eV_per_atom": -1.854, "structure_is_by_analogy": true}, {"formula": "MnS", "space_group": "F-43m", "share_of_atoms": 0.429, "formation_energy_eV_per_atom": -1.12, "structure_is_from": "the Materials Project"}, {"formula": "ZrS2", "space_group": "P-3m1", "share_of_atoms": 0.107, "formation_energy_eV_per_atom": -1.793, "structure_is_from": "the Materials Project"}], "energy_above_that_mixture_meV_per_atom": 31}, "structure": {"cell": {"a": 7.415, "c": 18.555}, "sites": [["Mn", "3a", 0, 0, 0], ["Mn", "6c", 0, 0, 0.3765], ["Zr", "9d", 0.5, 0, 0.5], ["S", "6c", 0, 0, 0.247], ["S", "18h", 0.1587, 0.8413, 0.0846]], "relaxed_in": "r²SCAN", "before_relaxation": {"source": "a calculated one from the Alexandria database", "space_group": "R-3m", "cell": {"a": 7.422, "c": 18.585}, "sites": [["Mn", "3a", 0, 0, 0], ["Mn", "6c", 0, 0, 0.3761], ["Zr", "9d", 0.5, 0, 0.5], ["S", "6c", 0, 0, 0.2479], ["S", "18h", 0.1592, 0.8408, 0.0847]]}}, "notes_on_the_results": {"notes": ["Through its 6 S, Mn1 shares edges with 6 Zr, and corners with 6 Mn (Mn–S–Mn 124°). Through its 4 S, Mn2 shares corners with 3 Mn (Mn–S–Mn 124°) and 9 Zr. Through its 6 S, Zr shares edges with 2 Mn and 4 Zr, and corners with 6 Mn.", "The MnS in the mixture lies 45 meV per atom below its usual form, which is in space group Fm-3m (COD 9008675).", "Its electrons could fill whole bands, but these overlap the next by at least 1.14 eV."]}, "run_times": {"relaxation_and_ground_state": ["The learned potential PET-OMat, first guess at the structure, which DFT may not use (14 atoms): 11 s on 4 vCPUs (AMD EPYC).", "r²SCAN single point (14 atoms, 3×3×3 k-mesh, spin-polarised): 12 s on 4 vCPUs (AMD EPYC).", "r²SCAN single point, 13 runs (spin-polarised): from 8 s (14 atoms, 196 k-points, light settings) to 31 s (28 atoms, 108 k-points, light settings) on 16 vCPUs, summing to 3.4 min.", "r²SCAN relaxation, 2 runs (14 atoms, 5×5×5 k-mesh, spin-polarised, 5 steps): 12 to 13 s each on 16 vCPUs (AMD EPYC).", "r²SCAN single point with band energies (14 atoms, 7×7×7 k-mesh, bands at 101 k-points, spin-polarised): 25 s on 16 vCPUs (AMD EPYC).", "Together these used 69 vCPU-minutes."]}}